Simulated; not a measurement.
{"formula": "FeZn13", "space_group": "C2/m", "property": "magnetic moments under pressure", "method": {"name": "r²SCAN, from cells of slightly less and more volume with the shape and atoms relaxed, at 0 K", "program": "dft", "known_error": "In our tests of r²SCAN on three strongly magnetic metals, the net moment's fall with pressure was within 12% of the measured one in two of them, but three times too small in YFe₂, and in 29 crystals whose d ln m/d ln V was 1 or more, another meta-GGA found no magnetic order in half, and typically differed by a factor of two in the rest."}, "notes": ["The remaining notes are on the crystal's structure and ground state.", "r²SCAN can give a metal moments that are too large, or that the real one lacks, and can choose the wrong order."], "caution": "Some of these results are doubtful; see the notes after them.", "structure": {"cell": {"a": 10.487, "b": 7.648, "c": 5.013, "beta": 100.86}, "sites": [["Fe", "2a", 0, 0, 0], ["Zn", "2c", 0, 0, 0.5], ["Zn", "4i", 0.2289, 0, 0.8845], ["Zn", "4i", 0.3841, 0, 0.5555], ["Zn", "8j", 0.0754, 0.2854, 0.8059], ["Zn", "8j", 0.1753, 0.184, 0.2992]], "relaxed_in": "r²SCAN", "starting_structure": "a measured one from the Crystallography Open Database"}, "values": {"log_moment_slope_with_log_volume": 3.08, "hydrostatic_bulk_modulus_GPa": 81.5}, "ground_state": {"method": "r²SCAN", "program": "dft", "energy_above_hull_meV_per_atom": 0, "magnetic_order": "ferromagnetic"}, "notes_on_the_results": {"notes": ["With 2% less and more volume (steps of 0.02 in ln V), and the shape and atoms relaxed, in the same magnetic order, the pressure changes by +1.65 and −1.61 GPa, which is a bulk modulus of 81.5 GPa. Each 1% of volume changes a by −0.01%, b by 0.83% and c by 0.16%, and the angles too.", "The integral of the spin density's size, which is 0.20 μB per atom, changes by −6.75% when squeezed and by +5.58% when stretched, so d ln m/d ln V is 3.08. The net moment changes by −0.178 and +0.123 μB per formula unit.", "Its elastic constants give a hydrostatic bulk modulus of 87.0 GPa instead, so the modulus and any slopes are rough.", "The remaining notes are on the crystal's structure and ground state.", "Learned potentials relaxed some other structures of this formula and put them higher, and DFT didn't calculate them, so one may still be lower."]}, "run_times": {"this_property": ["r²SCAN relaxation in a fixed cell, 9 runs (14 atoms, 480 k-points, spin-polarised): from 45 s (2 steps) to 1.8 min (4 steps) on 16 vCPUs (AMD EPYC), summing to 11 min."]}}